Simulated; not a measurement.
{"formula": "Na2CaZnBi2", "space_group": "Pmc2_1", "property": "plasma frequency and Fermi velocity", "method": {"name": "r²SCAN+rVV10", "program": "The DFT code and BoltzTraP2 26.3.1", "known_error": "In our tests on 28 metals, its plasma frequencies missed the measured ones by 13% in the median and were mostly too high, most of all in the magnets Fe and FeSn, at 1.7 and 2.6 times the measured."}, "caution": "Some of these results are doubtful; see the notes after them.", "values": {"plasma_frequency_eV": null, "rms_fermi_velocity_1e5_m_per_s": null, "resistivity_times_mean_free_path_1e-16_ohm_m2": null}, "structure": {"cell": {"a": 4.666, "b": 9.007, "c": 7.843}, "sites": [["Na", "2a", 0, 0.1616, 0], ["Na", "2b", 0.5, 0.0792, 0.3207], ["Ca", "2a", 0, 0.4559, 0.3523], ["Zn", "2b", 0.5, 0.3228, 0.7029], ["Bi", "2a", 0, 0.1726, 0.6045], ["Bi", "2b", 0.5, 0.3773, 0.0729]], "relaxed_in": "r²SCAN+rVV10", "starting_structure": "a calculated one from the Alexandria database"}, "ground_state": {"method": "r²SCAN+rVV10", "program": "dft", "energy_above_hull_meV_per_atom": 0, "magnetic_order": "none"}, "notes_on_the_results": {"notes": ["The sums over the Fermi surface are at 300 K, without spin–orbit coupling. The plasma frequency is Drude's, unscreened. All electrons are taken to have one mean free path λ, which isn't calculated. Correlations that make electrons heavier are left out. The figures below failed a check, so they are only a guide, and aren't given as values.", "The plasma frequency is 0.21 eV along a, 0.20 along c and 0.12 along b, with a root mean square of 0.18. The root-mean-square velocity is 4.88 × 10⁵ m/s. On their own k-mesh, these sums have 0.001 states per eV and atom at the Fermi level.", "The resistivity times λ is 5800 × 10⁻¹⁶ Ω m² along a, 8800 along c and 25000 along b, with a harmonic mean of 9200. A product of over 999 isn't given as a value, since it is only rough, and the k-mesh's noise can make it far too low.", "With under 0.02 states per eV and atom at the Fermi level the sums are unsure, since the k-meshes may miss or misjudge such small pockets of carriers. The valence and conduction bands overlap by next to nothing, if at all, so the number of carriers depends strongly on the temperature.", "A plasma frequency under 0.2 eV may be mostly the k-mesh's noise.", "A check of the slopes at some points suggests that the interpolation makes the plasma frequency about 3% too high.", "The remaining notes are on the crystal's structure and ground state.", "The ground state's bands, in r²SCAN+rVV10, touch or overlap only slightly, and that functional can close a real gap."]}, "run_times": {"this_property": ["r²SCAN+rVV10 single point with band energies, 19 runs (12 atoms, 144 k-points): from 9 s (bands at 52 k-points) to 6.6 min (bands at 2,338 k-points) on 16 vCPUs, summing to 36 min.", "BoltzTraP2, band interpolation and Boltzmann transport, 5 runs (12 atoms, 4 bands): from 2 s (52 irreducible k-points) to 20 s (1,944 irreducible k-points) on 4 vCPUs (AMD EPYC), summing to 30 s.", "BoltzTraP2, band interpolation and Boltzmann transport, 2 runs (12 atoms, 4 bands): 75 s (5,225 irreducible k-points) and 21 min (14,025 irreducible k-points) on 32 vCPUs (AMD EPYC).", "Together these used 21 vCPU-hours."]}}